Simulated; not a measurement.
{"formula": "ScRhIrSn", "space_group": "I-4m2", "property": "Bader charges", "method": {"name": "r²SCAN, with Bader's analysis of the density", "program": "our DFT code", "known_error": "In our tests on over 100 crystals, our DFT code's and VASP's mean charges of an element differed by 0.01 e in the median, and by about 0.3 e at most, in perchlorates, where our DFT code's match a calculation with all the electrons."}, "notes": ["A Bader charge is not an oxidation state: in a salt it's usually smaller, and in an alloy it also counts how the atoms share the space.", "Our own script averages the atoms' charges, and gives any maximum of the density on a bond between two like atoms of a non-metal or metalloid to those atoms.", "Electrons between the atoms, as in an electride, count as an atom's unless the density has a maximum there.", "The values leave out spin–orbit coupling."], "structure": {"cell": {"a": 4.312, "c": 7.086}, "sites": [["Sc", "2a", 0, 0, 0], ["Rh", "2c", 0, 0.5, 0.25], ["Ir", "2d", 0, 0.5, 0.75], ["Sn", "2b", 0, 0, 0.5]], "relaxed_in": "r²SCAN", "starting_structure": "a calculated one from the Alexandria database"}, "values": {"mean_charges_e": {"Sc": 1.6, "Rh": -0.81, "Ir": -1.37, "Sn": 0.57}, "mean_basin_volumes_Å3": {"Sc": 9.6, "Rh": 18.4, "Ir": 21.7, "Sn": 16.2}}, "ground_state": {"method": "r²SCAN", "program": "our DFT code", "energy_above_hull_meV_per_atom": 0, "magnetic_order": "none"}, "run_times": {"this_property": ["Our DFT code, r²SCAN single point with Bader charges (4 atoms, 3,456 k-points): 28 s on 4 vCPUs (AMD EPYC)."]}}